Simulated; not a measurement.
{"formula": "Co2FeRhSe6", "space_group": "R3", "property": "plasma frequency and Fermi velocity", "method": {"name": "r²SCAN", "program": "The DFT code and BoltzTraP2 26.3.1", "known_error": "In our tests on 28 metals, its plasma frequencies missed the measured ones by 13% in the median and were mostly too high, most of all in the magnets Fe and FeSn, at 1.7 and 2.6 times the measured."}, "notes": ["BoltzTraP2 interpolated the bands from 226 irreducible k-points. The sums over the Fermi surface are at 300 K, without spin–orbit coupling. The plasma frequency is Drude's, unscreened. All electrons are taken to have one mean free path λ, which isn't calculated. Correlations that make electrons heavier are left out.", "These are the figures of the magnetic order that is given, and can change much with that order.", "The remaining notes are on the crystal's structure and ground state.", "Without a U, r²SCAN can turn an insulating sulfide or selenide with moments into a metal, as r²SCAN did GaV₄S₈ in our tests, though most such metals had no gap in HSE06 either.", "r²SCAN can give a metal moments that are too large, or that the real one lacks, and can choose the wrong order."], "caution": "Some of these results are doubtful; see the notes after them.", "values": {"plasma_frequency_eV": 1.46, "rms_fermi_velocity_1e5_m_per_s": 2.46, "resistivity_times_mean_free_path_1e-16_ohm_m2": 59.1, "lowest_plasma_frequency_eV": 1.4, "highest_plasma_frequency_eV": 1.57, "resistivity_times_mean_free_path_along_best_axis_1e-16_ohm_m2": 56.8, "resistivity_times_mean_free_path_along_worst_axis_1e-16_ohm_m2": 60.2, "spin_polarisation_of_current_percent": -33}, "structure": {"cell": {"a": 6.144, "c": 15.938}, "sites": [["Co", "3a", 0, 0, 0], ["Co", "3a", 0, 0, 0.5008], ["Fe", "3a", 0, 0, 0.6953], ["Rh", "3a", 0, 0, 0.1976], ["Se", "9b", 0.0071, 0.3141, 0.0963], ["Se", "9b", 0.0115, 0.7022, 0.5995]], "relaxed_in": "r²SCAN", "starting_structure": "a calculated one from the Alexandria database"}, "ground_state": {"method": "r²SCAN", "program": "dft", "energy_above_hull_meV_per_atom": 105, "magnetic_order": "ferrimagnetic"}, "notes_on_the_results": {"notes": ["The plasma frequency is 1.40 eV in the ab plane and 1.57 along c, with a root mean square of 1.46.", "The resistivity times λ is 60.2 × 10⁻¹⁶ Ω m² in the ab plane and 56.8 along c, with a harmonic mean of 59.1.", "The mean plasma frequency is 0.85 eV for the majority spin and 1.19 eV for the minority spin, which add in squares. In these sums the two spins have 0.06 and 0.17 states per eV and atom, with root-mean-square velocities of 2.81 and 2.32 × 10⁵ m/s. With one relaxation time, the current's spin polarisation is 33%, in favour of the minority spin.", "In this method it has few carriers, whose number rests on a slight overlap of the bands, so these figures are only rough."]}, "run_times": {"this_property": ["r²SCAN single point with band energies, 3 runs (10 atoms, 8×8×8 k-mesh, spin-polarised): from 28 s (bands at 74 k-points) to 60 s (bands at 226 k-points) on 16 vCPUs, summing to 2.3 min.", "BoltzTraP2, band interpolation and Boltzmann transport, 2 runs (10 atoms, 10 bands): 4 s (74 irreducible k-points) and 4 s (226 irreducible k-points) on 4 vCPUs (AMD EPYC).", "Together these used 38 vCPU-minutes."]}}